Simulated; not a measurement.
{"formula": "SrMgInGe2", "space_group": "I-4m2", "property": "optical response and colour of a metal", "method": {"name": "r²SCAN", "program": "dft", "known_error": "In our tests on 21 metals, its reflectance near 633 nm missed the measured one by 4 percentage points in the median, but by 19 to 28 in copper, TiN and AuAl₂, and in an earlier test by 38 in VN."}, "notes": ["The spectrum is that of independent particles, without local fields or spin–orbit coupling. The free electrons' damping isn't calculated, but taken as 0.1 eV. The transitions between bands are smeared by 0.1 eV, and their lifetimes, which would smooth peaks and dips, are left out.", "A reflectance is a flat surface's at normal incidence, and the colour is that of its mirror reflection in daylight. They and ε are means over polarisations. The film is free-standing and has that mean ε, and the sunlight is AM1.5G. The sphere is far smaller than the wavelength, and a value for a range is a mean over photon energy.", "The lowest plasmon is taken as the first energy at which ε₁ rises through zero with an ε₂ under 2, or under 5 if that zero is sharp. The strongest peak of energy loss can lie far higher. Over 8 eV ε₁ often grazes zero, so the plasmon can be many eV wide, and another zero could have counted. Its energy hasn't been tested against measurement."], "structure": {"cell": {"a": 4.435, "c": 12.303}, "sites": [["Sr", "2a", 0, 0, 0], ["Mg", "2c", 0, 0.5, 0.25], ["In", "2d", 0, 0.5, 0.75], ["Ge", "4e", 0, 0, 0.3909]], "relaxed_in": "r²SCAN", "starting_structure": "a calculated one from the Alexandria database"}, "values": {"unscreened_plasma_energy_of_free_electrons_eV": 4.53, "least_unscreened_plasma_energy_over_polarisations_eV": 3.03, "polarisation_of_plasmon_and_onset": "along c", "lowest_plasmon_eV": 12.74, "interband_onset_eV": null, "reflectance_percent": {"450 nm": 56, "550 nm": 52, "633 nm": 50, "650 nm": 49}, "permittivity_at_633_nm": {"ε1": 6.0, "ε2": 17}, "interband_ε2": {"0.5 eV": 25, "0.75 eV": 17, "1 eV": 12, "1.25 eV": 13, "1.5 eV": 16, "2 eV": 17, "3 eV": 19, "5 eV": 5.6}, "colour_CIELAB": {"L*": 77, "a*": 0, "b*": -4, "C*": 4}, "sunlight_absorbed_by_an_opaque_piece_percent": 48, "daylight_through_a_10_nm_film_percent": 24, "width_of_hyperbolic_range_eV": 0.0, "absorption_of_a_small_sphere_in_water_um2_per_um3": {"400 to 700 nm": 9.5, "700 to 1350 nm": 5.2}, "mean_interband_ε2_from_800_to_2500_nm": 16}, "ground_state": {"method": "r²SCAN", "program": "dft", "energy_above_hull_meV_per_atom": 31, "magnetic_order": "none"}, "notes_on_the_results": {"notes": ["The free electrons' plasma energy is 4.53 eV (3.0 across c and 6.6 along c). The plasmon is given for light polarised along c, where the crystal conducts best. That polarisation's ε₁ first rises through zero at 1.49 eV, but with an ε₂ of 30 that is too damped to count as a plasmon. The lowest zero that is sharp, or has little loss, is the plasmon at 12.74 eV.", "Up to 8 eV, the mean ε₂ of the transitions between bands has a local peak of 22 at 2.7 eV. For light polarised along c, the ε₂ of the transitions between bands is already over 1 at 0.3 eV, the lowest energy that is looked at, so no onset is given. A clear window, in which it stays under 1 just above the plasmon, is looked for only where the plasmon lies under 5 eV.", "At 633 nm, by axis, ε is 15 + 12i across c and −11 + 28i along c. Depending on the polarisation, it reflects 41% across c and 67% along c, a contrast of 26 points.", "Between 0.5 and 5 eV, a small sphere of it in water absorbs with its most prominent peak at 0.92 eV, where its cross-section for each volume is 9.4 μm² per μm³ and ε is −1.8 + 7.3i for the polarisation that absorbs most. By 5 eV that cross-section has risen further, to 87. The sphere's plasmon needs ε₁ near −3.5 and a small ε₂.", "From 1.57 eV to 3.47 eV, ε₁ is negative for one polarisation and positive for another, and that is the widest of several such stretches. But to count as hyperbolic it has to be larger in size than ε₂ in both, and no such range is 0.05 eV wide. Within that stretch it comes nearest at 2.28 eV, where ε is 15 + 17i across c and −9.9 + 21i along c."]}, "run_times": {"this_property": ["r²SCAN single point with independent-particle optics (5 atoms, 512 k-points, 71 bands, k·p interpolation between the k-points): 41 s on 4 vCPUs (AMD EPYC)."]}}